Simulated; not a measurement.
{"formula": "TiWN2", "space_group": "P4/mmm", "property": "dilute substitutional solute", "of": {"solute": "Cu"}, "method": {"name": "r²SCAN supercell, relaxed in a fixed cell and corrected for its strain", "program": "dft", "known_error": "In pure non-magnetic metals, plain r²SCAN missed 22 measured heats of solution by 0.13 eV on average and up to 0.5, 32 changes of volume by 0.6 Å³ and up to 3.8, with transition metals' the worst, and 18 bindings with a vacancy by 0.07 eV and up to 0.2, and all three heats at saturation were 0.3 to 0.7 eV too high; no compound was checked."}, "notes": ["One atom of Cu took the place of one of W or Ti or N in a supercell of 72 atoms that repeats every 9.6 Å, and the atoms were relaxed in the fixed cell. Each of four unlike sites was calculated.", "No site between the atoms was calculated. Each relaxation kept its starting symmetry, so a lower form with less would have been missed. Zero-point motion and the entropy of vibrations are left out.", "An element's sites are numbered in the order in which the structure lists them.", "The values leave out spin–orbit coupling."], "structure": {"cell": {"a": 3.027, "c": 4.275}, "sites": [["Ti", "1a", 0, 0, 0], ["W", "1d", 0.5, 0.5, 0.5], ["N", "1b", 0, 0, 0.5], ["N", "1c", 0.5, 0.5, 0]], "relaxed_in": "r²SCAN", "starting_structure": "an ordered model of a disordered alloy, made by putting other elements into a structure from the Materials Project or the Crystallography Open Database and relaxing it with the learned potential PET-OMat"}, "values": {"heat_of_solution_from_its_element_eV": null, "heat_of_solution_at_saturation_eV": null, "change_of_volume_Å3_per_solute_atom": null}, "ground_state": {"method": "r²SCAN", "program": "dft", "energy_above_hull_meV_per_atom": 317, "magnetic_order": "none"}, "notes_on_the_results": {"notes": ["With the Cu on W, a check fails. The crystal itself has a lower form, into which the defect lets it relax. With the atom put back, the supercell of 72 atoms relaxes to 78 meV per atom under the crystal, or 5.60 eV in all. There W has moved furthest, by 0.27 Å, and to within 0.1 Å the space group is P-1. So the numbers below are only as calculated, and none counts as a value.", "Its heat of solution on W is −0.57 eV, counted from fcc Cu (space group Fm-3m), so dissolving it gives off heat. By these energies the host can't form from its gas at 1000 K and 1 bar, so that is in the growth that needs the least of it, with a chemical potential, counted from the element at 0 K, of 0.00 eV for W, in equilibrium with elemental W and solid TiN from the Materials Project. It would be 1.36 eV on Ti, 3.69 eV on N1 and 4.74 eV on N2. None of the compounds of Cu that were calculated would form first in that growth, so the heat at saturation is the same. With little or no cost even then, it may dissolve far beyond the dilute limit, or form a compound that isn't listed. The host lies 317 meV per atom above its competing phases, which set the chemical potentials. Its own atoms' are on average that much higher, and one element's may be several times that, which would shift the heats.", "Relaxing moves the nearest atoms: 6 N by between 0.05 Å inwards and 0.13 Å outwards. By the cell's stress and the host's bulk modulus, each atom of Cu would shrink the crystal by 0.6 Å³, or 6% of a mean atom's volume. The Cu has next to no moment.", "With the Cu on Ti, a check fails. The crystal itself has a lower form, into which the defect lets it relax. With the atom put back, the supercell of 72 atoms relaxes to 78 meV per atom under the crystal, or 5.64 eV in all. There W has moved furthest, by 0.25 Å, and to within 0.1 Å the space group is P-1. The electrons or holes that it frees crowd the bands of so small a supercell, which can make its energy far too high. With the Cu on N1, a check fails. The crystal itself has a lower form, into which the defect lets it relax. With the atom put back, the supercell of 72 atoms relaxes to 78 meV per atom under the crystal, or 5.64 eV in all. There N has moved furthest, by 0.25 Å, and to within 0.1 Å the space group is P-1. The electrons or holes that it frees crowd the bands of so small a supercell, which can make its energy far too high. With the Cu on N2, a check fails. The crystal itself has a lower form, into which the defect lets it relax. With the atom put back, the supercell of 72 atoms relaxes to 78 meV per atom under the crystal, or 5.60 eV in all. There W has moved furthest, by 0.27 Å, and to within 0.1 Å the space group is P-1. The electrons or holes that it frees crowd the bands of so small a supercell, which can make its energy far too high. That bears on no value, but does on any figure above for that site or pair."]}, "run_times": {"this_property": ["Choice of a supercell: 3 s on 16 vCPUs (Intel Xeon).", "r²SCAN single point, 15 runs: from 20 s (4 atoms, 3,888 k-points) to 4.7 min (72 atoms, 6×6×6 k-mesh) on 16 vCPUs, summing to 33 min.", "r²SCAN relaxation in a fixed cell, 8 runs (72 atoms, 3×3×3 k-mesh): from 61 s (7 steps) to 1.8 min (11 steps) on 16 vCPUs (AMD EPYC), summing to 11 min.", "Together these used 12 vCPU-hours.", "Its runs, timed or not, include those on the perfect crystal, but not any shared ones behind its elements' energies and its competing phases."]}}